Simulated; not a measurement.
{"formula": "Ca6ON2F3", "space_group": "C2/m", "property": "band gap and magnetic moments under pressure", "method": {"name": "r²SCAN, from cells of slightly less and more volume with the shape and atoms relaxed, at 0 K", "program": "dft", "known_error": "In our tests of r²SCAN on nine mostly stiff crystals without moments, the gap's dE/d ln V was on average 1.0 eV from the measured one and its dE/dP 7 meV per GPa, though a soft crystal's error per GPa can be many times that, and those tests say nothing of a magnet's slopes."}, "notes": ["The remaining notes are on the crystal's structure and ground state.", "r²SCAN can choose the wrong magnetic order, or give one to a crystal that really has none."], "caution": "The crystal's structure or ground state is in some doubt; see the notes after the results.", "structure": {"cell": {"a": 5.962, "b": 10.833, "c": 6.037, "beta": 105.02}, "sites": [["Ca", "4i", 0.2825, 0, 0.7852], ["Ca", "8j", 0.2236, 0.1674, 0.2253], ["O", "2a", 0, 0, 0], ["N", "4g", 0, 0.334, 0], ["F", "2d", 0, 0.5, 0.5], ["F", "4h", 0, 0.2244, 0.5]], "relaxed_in": "r²SCAN", "starting_structure": "a calculated one from the Alexandria database"}, "values": {"gap_slope_with_pressure_meV_per_GPa": 23.7, "gap_slope_with_log_volume_eV": -1.62, "least_direct_gap_slope_with_log_volume_eV": 4.96, "log_moment_slope_with_log_volume": -0.03, "hydrostatic_bulk_modulus_GPa": 68.4}, "ground_state": {"method": "r²SCAN", "program": "dft", "energy_above_hull_meV_per_atom": 79, "band_gap_eV": 0.1, "magnetic_order": "ferromagnetic", "kind_of_order_is_decided_in_this_method": false}, "notes_on_the_results": {"notes": ["With 1% less and more volume (steps of 0.01 in ln V), and the shape and atoms relaxed, in the same magnetic order, the pressure changes by +0.70 and −0.67 GPa, which is a bulk modulus of 68.4 GPa. Each 1% of volume changes a by 0.24%, b by 0.39% and c by 0.29%, and the angles too.", "The r²SCAN gap changes by +16 meV when squeezed and by −16 meV when stretched, so dE/d ln V is −1.62 eV and dE/dP is 23.7 meV per GPa.", "The least direct gap changes by −50 meV when squeezed and by +49 meV when stretched, so its dE/d ln V is 4.96 eV and its dE/dP is −72.5 meV per GPa.", "The integral of the spin density's size, which is 0.08 μB per atom, changes by +0.02% when squeezed and by −0.04% when stretched, so d ln m/d ln V is −0.03. The net moment doesn't change.", "The remaining notes are on the crystal's structure and ground state.", "The magnetic order is undecided, since a rougher run with opposed spins, which are slight within the atomic spheres, ended near or below parallel spins and wasn't followed up.", "In r²SCAN, a gap as narrow as this crystal's is often half the real one, or less."]}, "run_times": {"this_property": ["r²SCAN relaxation in a fixed cell, 7 runs (12 atoms, 200 k-points, spin-polarised): from 13 s (1 step) to 35 s (4 steps) on 16 vCPUs, summing to 2.4 min.", "r²SCAN single point with band energies, 3 runs (12 atoms, 200 k-points, spin-polarised): from 17 s (bands at 213 k-points) to 34 s (bands at 187 k-points) on 16 vCPUs, summing to 75 s.", "Together these used 59 vCPU-minutes."]}}